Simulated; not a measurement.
{"subject": "SiGe with Sb on 6.25% of the Si sites (1.5×10²¹ cm⁻³)", "series": ["Dopants on 6.25% of the Si sites of SiGe (1.5×10²¹ cm⁻³)", "Sb on Si in SiGe"], "host": {"name": "SiGe", "space_group": "F-43m", "conventional_vectors_ang": {"a": [5.547, 0.0, 0.0], "b": [0.0, 5.547, 0.0], "c": [0.0, 0.0, 5.547]}, "about": "Its lattice was relaxed beforehand in our DFT code, with r²SCAN. It's an ordered model of an alloy whose real crystals are usually disordered.", "conduction_edge_at": "0.83 of the way from Γ to X", "valence_edge_at": "Γ"}, "cell": {"about": "One neutral dopant in a periodic cell with the undoped lattice, so the dopants form an ordered array, all of them substitutional, with no pairs, clusters or compensating defects. It doesn't show whether so much can be dissolved, or how much of it would be active in a real sample. In particular, one neutral dopant can't form a negative DX centre by taking another's electron.", "formula": "Ge16Si15Sb", "nearest_dopants_apart_ang": 9.6, "vectors_ang": [[-5.547, 5.547, 5.547], [5.547, -5.547, 5.547], [5.547, 5.547, -5.547]]}, "structure": {"method": "r²SCAN in VASP 6.6.1 (our patched build), on a k-mesh of 3×3×3, through Γ, with our own optimiser. PBEsol first relaxed 6 starts with no symmetry in a cell of 64 atoms: the dopant on its site, with its neighbours moved out or in, with a bond broken in either of two ways, and shaken. r²SCAN then relaxed the lowest few there, each with the symmetry that it nearly had, and the best once more with no symmetry and a bond stretched. The lowest, and up to three others that might be lower at this concentration, were then relaxed in this cell. A form with less symmetry is taken only if it's lower by about 0.03 eV. In r²SCAN, a dopant whose valence differs from the replaced atom's began with a moment, and unless one is given lost it, or was lower without it. A hybrid's own relaxation, which wasn't run, might trap a carrier that this leaves free.", "site": "Si site, beside 4 Ge", "point_group": "-43m", "keeps_the_site's_symmetry": true, "dopant's_move_ang": 0.0, "bonds_ang": ["Ge 2.614", "Ge 2.614", "Ge 2.614", "Ge 2.614"], "the_replaced_atom's_bonds_ang": ["Ge 2.402", "Ge 2.402", "Ge 2.402", "Ge 2.402"], "atoms_near_the_dopant_ang": ["Sb 0.000 0.000 0.000", "Ge -1.509 1.509 1.509", "Ge -1.509 -1.509 -1.509", "Ge 1.509 1.509 -1.509", "Ge 1.509 -1.509 1.509", "Si -0.015 -2.803 2.803", "Si -0.015 2.803 -2.803", "Si -2.803 -0.015 2.803", "Si 2.803 2.803 0.015", "Si 2.803 0.015 2.803", "Si -2.803 2.803 -0.015", "Si 0.015 2.803 2.803", "Si 0.015 -2.803 -2.803", "Si 2.803 -0.015 -2.803", "Si 2.803 -2.803 -0.015", "Si -2.803 0.015 -2.803", "Si -2.803 -2.803 0.015"]}, "lattice_strain": {"method": "r²SCAN in VASP 6.6.1 (our patched build): the doped cell's stress, less the undoped cell's and corrected for the plane waves' cutoff and the forces left on its atoms, over the host's stiffness. This is the strain that would free the cell, to first order, averaged over the dopant's orientations. It includes the free carriers' own effect. The bands below are at the undoped lattice, and the gap's further change is the undoped host's under this strain, in r²SCAN.", "known_error": "Against measured lattices, for 17 dopants in Si, Ge, diamond, GaAs, GaSb and two oxides, the median error in the strain over the dopants' density was 0.25 Å³, or 9%, with every sign right, which passed our check. In those oxides, Nb's in SrTiO₃ was 1% too large, and Sn's in In₂O₃ 37% too small. It has no layered host. ", "mean_linear_strain_percent": 0.545, "linear_strain_over_the_dopants'_density_ang3": 3.72, "gap's_further_change_eV": 0.025}, "bands": {"method": "Each method is a self-consistent run in VASP 6.6.1 (our patched build) on the structure above, with a Gaussian smearing of 0.08 eV and no spin–orbit coupling. Our own script unfolds its orbitals by projecting them on the host's Bloch states. A doped cell's band edge is where most of the weight of the host's edge state has gone, so the dopant's own states may lie in the gap beyond it. Where the dopant splits degenerate states, an edge or valley is the mean of those that fold onto one k-point of the cell. Changes are from the same cell with no dopant, and an edge's own shift is against the mean potential at the cores of the host's atoms beyond the dopant's neighbours. A share on an atom is that of the weight within all the atoms' spheres. Carriers count as free where over half of their orbital (or 35%, if that gives a whole number of them) lies on the host's few states nearest the edge, or nearly all on its nearest dozen, and the edge itself holds some. Two filled orbitals that share one such state evenly count as one. The plane waves reach 330 eV, with the PAW files Ge_GW, Sb_GW and Si_GW. The undoped host's Fermi surface for that many carriers comes from fine k-meshes of its primitive cell, in the same method, at 0 K, and gives the rigid bands' values. The unfolded band's shift and slope at 4 pairs of k-points then give the values with the dopant, and those with the same carriers in a uniform background in its place. Those points lie away from the array's Bragg planes, on HSE06's surface for the nearest of 0.5, 1, 2 or 3 carriers in the cell. An ordered array also slows an orbital just by mixing in the host's states that it folds nearby, as a random alloy wouldn't. So the slope is divided by that which the same mixture of up to 14 of the nearest would have in the rigid bands. The Fermi level and the edges keep the array's repulsion between those states, except among nearly level ones, whose mean is taken. The optical mass is ne²/ε₀ωp², with ωp unscreened, so a measured plasma edge lies lower by about √ε∞. It has no enhancement by phonons. None of these functionals has the carriers' dynamical screening, which narrows a real doped crystal's gap, and only the hybrid has part of their exchange.", "known_error": "The masses missed our check against measured plasma energies: for 10 pairs of host and dopant, HSE06's median error was 32%, and the meta-GGAs' 19 to 34%. In HSE06, Mo in In₂O₃ got no mass, and counts as a miss. P in Ge was within 1%, Sn in In₂O₃ about 10% too light, C in GaAs 45% too heavy, and Nb in SrTiO₃ 65% too light. Two labs' masses for Al in ZnO themselves differ by a factor of 1.8. The rise of the absorption edge, or of the Fermi level over the valence edge, missed our check: for 10 donors in oxides and GaN, HSE06's was always above the measured one, by a median of 0.24 eV, or 82%, and the meta-GGAs' by 0.23 to 0.29 eV. It had the right order in 39 of the 41 pairs of one lab's samples that differ by over 0.05 eV. The gap's narrowing by carriers missed our check: for Si in β-Ga₂O₃ and Zn in GaAs, HSE06 gave only about 12% of that inferred from measurements, and the meta-GGAs about 5%. In our tests on F in ZnO and Al in Si, a cutoff of 620 eV with finer grids moved the meta-GGAs' change of gap, Fermi level and mass by at most 1%. For Al in 54 atoms of Si, a finer k-mesh moved HSE06's by 3%, 1% and under 1%. The array's shape matters. For 147 dopants in two shapes of cell, scaled to one concentration, r²SCAN's change of gap differed by a median of 0.012 eV (28% of it), and for one in ten by over 0.04 eV, or more than its own size. Between two shapes of cell, for 120 donors and acceptors in r²SCAN, the dopant's effect on the Fermi level differed by a median of 0.006 eV (2% of its depth), and for one in ten by over 0.04 eV (9%). Its effect on the mass differed by under 4% of the mass for nine in ten. ", "HSE06, a screened hybrid": {"k_mesh": "2×2×2, shifted off Γ", "spin": "It was run without spin.", "outcome": "Each dopant gives 1 free electron to the host's conduction band, or 1.5×10²¹ cm⁻³.", "undoped_gap_eV": 1.091, "gap_change_eV": -0.068, "conduction_edge": {"shift_eV": -0.142, "weight_kept_percent": 97, "on_the_dopant_percent": 8.4}, "valence_edge": {"shift_eV": -0.074, "weight_kept_percent": 98, "on_the_dopant_percent": 5.8}, "next_valleys": [{"band": "conduction", "at": "L", "from_the_edge_when_undoped_eV": 0.426, "change_eV": 0.032}], "free_electrons": {"with_the_dopant": {"fermi_level_above_the_conduction_edge_eV": 0.369, "fermi_level_above_the_valence_edge_eV": 1.392, "optical_mass_in_electron_masses": 0.374, "unscreened_plasma_energy_eV": 2.32}, "undoped_in_a_uniform_background": {"gap_change_eV": -0.057, "fermi_level_above_the_conduction_edge_eV": 0.376, "optical_mass_in_electron_masses": 0.372, "unscreened_plasma_energy_eV": 2.33}, "undoped_with_rigid_bands": {"fermi_level_above_the_conduction_edge_eV": 0.37, "optical_mass_in_electron_masses": 0.378, "unscreened_plasma_energy_eV": 2.31, "states_at_the_fermi_level_per_eV_cm3": 6.8e+21}}, "band_at_the_fermi_surface": {"slope_over_the_undoped_band's": 1.01, "at_each_pair_of_k_points": [0.99, 1.01, 1.02, 1.02], "with_only_the_seven_nearest_put_down_to_the_array": 1.01, "with_the_array's_own_slowing": 0.98, "weight_kept_percent": 93, "on_the_dopant_percent": 8.9, "mostly_in_its_shell": "p", "on_the_replaced_atom_when_undoped_percent": 3.0}}, "r²SCAN, a meta-GGA": {"k_mesh": "6×6×6, shifted off Γ", "spin": "It was run without spin.", "outcome": "Each dopant gives 1 free electron to the host's conduction band, or 1.5×10²¹ cm⁻³.", "undoped_gap_eV": 0.774, "gap_change_eV": -0.026, "conduction_edge": {"shift_eV": -0.105, "weight_kept_percent": 97, "on_the_dopant_percent": 8.3}, "valence_edge": {"shift_eV": -0.079, "weight_kept_percent": 98, "on_the_dopant_percent": 5.6}, "next_valleys": [{"band": "conduction", "at": "L", "from_the_edge_when_undoped_eV": 0.421, "change_eV": 0.003}], "free_electrons": {"with_the_dopant": {"fermi_level_above_the_conduction_edge_eV": 0.353, "fermi_level_above_the_valence_edge_eV": 1.101, "optical_mass_in_electron_masses": 0.392, "unscreened_plasma_energy_eV": 2.27}, "undoped_in_a_uniform_background": {"gap_change_eV": -0.017, "fermi_level_above_the_conduction_edge_eV": 0.361, "optical_mass_in_electron_masses": 0.39, "unscreened_plasma_energy_eV": 2.28}, "undoped_with_rigid_bands": {"fermi_level_above_the_conduction_edge_eV": 0.359, "optical_mass_in_electron_masses": 0.391, "unscreened_plasma_energy_eV": 2.27, "states_at_the_fermi_level_per_eV_cm3": 6.9e+21}, "rigid_bands'_change_with_spin_orbit_coupling": {"fermi_level's_depth_eV": 0.0, "optical_mass_percent": 0}}, "band_at_the_fermi_surface": {"slope_over_the_undoped_band's": 1.0, "at_each_pair_of_k_points": [0.97, 1.0, 1.0, 1.01], "with_only_the_seven_nearest_put_down_to_the_array": 0.99, "with_the_array's_own_slowing": 0.97, "weight_kept_percent": 93, "on_the_dopant_percent": 8.8, "mostly_in_its_shell": "p", "on_the_replaced_atom_when_undoped_percent": 3.0}}, "TASK, a meta-GGA made for band gaps": {"k_mesh": "6×6×6, shifted off Γ", "spin": "It was run without spin.", "outcome": "Each dopant gives 1 free electron to the host's conduction band, or 1.5×10²¹ cm⁻³.", "undoped_gap_eV": 1.105, "gap_change_eV": -0.057, "conduction_edge": {"shift_eV": -0.139, "weight_kept_percent": 97, "on_the_dopant_percent": 8.3}, "valence_edge": {"shift_eV": -0.082, "weight_kept_percent": 98, "on_the_dopant_percent": 5.4}, "next_valleys": [{"band": "conduction", "at": "L", "from_the_edge_when_undoped_eV": 0.541, "change_eV": 0.008}], "free_electrons": {"with_the_dopant": {"fermi_level_above_the_conduction_edge_eV": 0.363, "fermi_level_above_the_valence_edge_eV": 1.412, "optical_mass_in_electron_masses": 0.382, "unscreened_plasma_energy_eV": 2.3}, "undoped_in_a_uniform_background": {"gap_change_eV": -0.048, "fermi_level_above_the_conduction_edge_eV": 0.376, "optical_mass_in_electron_masses": 0.378, "unscreened_plasma_energy_eV": 2.31}, "undoped_with_rigid_bands": {"fermi_level_above_the_conduction_edge_eV": 0.369, "optical_mass_in_electron_masses": 0.381, "unscreened_plasma_energy_eV": 2.3, "states_at_the_fermi_level_per_eV_cm3": 6.4e+21}}, "band_at_the_fermi_surface": {"slope_over_the_undoped_band's": 1.0, "at_each_pair_of_k_points": [0.96, 1.0, 1.01, 1.01], "with_only_the_seven_nearest_put_down_to_the_array": 0.99, "with_the_array's_own_slowing": 0.96, "weight_kept_percent": 91, "on_the_dopant_percent": 9.1, "mostly_in_its_shell": "p", "on_the_replaced_atom_when_undoped_percent": 3.0}}, "LAK, a meta-GGA made for gaps and bonding": {"k_mesh": "6×6×6, shifted off Γ", "spin": "It was run without spin.", "outcome": "Each dopant gives 1 free electron to the host's conduction band, or 1.5×10²¹ cm⁻³.", "undoped_gap_eV": 1.112, "gap_change_eV": -0.036, "conduction_edge": {"shift_eV": -0.108, "weight_kept_percent": 97, "on_the_dopant_percent": 8.7}, "valence_edge": {"shift_eV": -0.072, "weight_kept_percent": 98, "on_the_dopant_percent": 5.7}, "next_valleys": [{"band": "conduction", "at": "L", "from_the_edge_when_undoped_eV": 0.45, "change_eV": -0.003}], "free_electrons": {"with_the_dopant": {"fermi_level_above_the_conduction_edge_eV": 0.342, "fermi_level_above_the_valence_edge_eV": 1.418, "optical_mass_in_electron_masses": 0.406, "unscreened_plasma_energy_eV": 2.23}, "undoped_in_a_uniform_background": {"gap_change_eV": -0.008, "fermi_level_above_the_conduction_edge_eV": 0.348, "optical_mass_in_electron_masses": 0.404, "unscreened_plasma_energy_eV": 2.24}, "undoped_with_rigid_bands": {"fermi_level_above_the_conduction_edge_eV": 0.348, "optical_mass_in_electron_masses": 0.404, "unscreened_plasma_energy_eV": 2.24, "states_at_the_fermi_level_per_eV_cm3": 7e+21}}, "band_at_the_fermi_surface": {"slope_over_the_undoped_band's": 1.0, "at_each_pair_of_k_points": [0.96, 1.0, 1.0, 1.0], "with_only_the_seven_nearest_put_down_to_the_array": 0.99, "with_the_array's_own_slowing": 0.96, "weight_kept_percent": 92, "on_the_dopant_percent": 9.1, "mostly_in_its_shell": "p", "on_the_replaced_atom_when_undoped_percent": 3.0}}, "agreement": "The methods agree on the number of free carriers. At the undoped lattice the gap narrows in HSE06, r²SCAN, TASK and LAK. Against the rigid bands', the optical mass changes by no more than 8% in HSE06, r²SCAN, TASK and LAK."}, "run_times": ["PBEsol relaxation of a doped cell in VASP, 6 runs (64 atoms): 158 to 389 s each on 8 vCPUs (AMD EPYC).", "r²SCAN relaxation of a doped cell in VASP (64 atoms): 558 s on 16 vCPUs (AMD EPYC).", "r²SCAN relaxation of a doped cell in VASP (64 atoms): 1,492 s on 32 vCPUs (AMD EPYC).", "r²SCAN relaxation of a doped cell in VASP (32 atoms): 197 s on 8 vCPUs (AMD EPYC).", "r²SCAN bands of the doped cell in VASP (32 atoms): 367 s on 8 vCPUs (AMD EPYC).", "r²SCAN stress of the doped cell in VASP (32 atoms): 536 s on 8 vCPUs (Intel Xeon).", "r²SCAN stress of the undoped cell in VASP (32 atoms): 295 s on 8 vCPUs (AMD EPYC).", "r²SCAN bands of the undoped cell in VASP (32 atoms): 483 s on 8 vCPUs (AMD EPYC).", "r²SCAN bands of the undoped cell with carriers in a uniform background in VASP (32 atoms): 500 s on 8 vCPUs (AMD EPYC).", "TASK bands of the doped cell in VASP (32 atoms): 528 s on 8 vCPUs (AMD EPYC).", "TASK bands of the undoped cell in VASP (32 atoms): 493 s on 8 vCPUs (AMD EPYC).", "TASK bands of the undoped cell with carriers in a uniform background in VASP (32 atoms): 432 s on 8 vCPUs (AMD EPYC).", "LAK bands of the doped cell in VASP (32 atoms): 543 s on 8 vCPUs (AMD EPYC).", "LAK bands of the undoped cell in VASP (32 atoms): 402 s on 8 vCPUs (AMD EPYC).", "LAK bands of the undoped cell with carriers in a uniform background in VASP (32 atoms): 445 s on 8 vCPUs (AMD EPYC).", "HSE06 bands of the doped cell in VASP (32 atoms): 800 s on 16 vCPUs (AMD EPYC).", "HSE06 bands of the undoped cell in VASP (32 atoms): 467 s on 16 vCPUs (Intel Xeon).", "HSE06 bands of the undoped cell with carriers in a uniform background in VASP (32 atoms): 527 s on 16 vCPUs (AMD EPYC)."]}